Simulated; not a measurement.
{"material": "NiAs on 6H-SiC(0001)", "family": "contacts to silicon carbide", "design": {"semiconductor": "6H-SiC", "face": "(0001)", "contact": "NiAs"}, "name": "NiAs on 6H-SiC(0001)", "semiconductor": "6H-SiC", "semiconductor_face": "(0001)", "contact": "NiAs", "contact_structure": "NiAs type", "contact_space_group": "P6_3/mmc", "spin": "none, so any magnetic order is left out", "terminating_element": null, "segregated_element": null, "method": "Periodic cells of alternating semiconductor and contact, each with two interfaces and its own orientation of the contact, which takes the strain. The learned potential PET-MAD chose each cell's endings and arrangement. Our DFT code then relaxed all but the semiconductor's middle in r²SCAN (PAW, 480 eV). A barrier joins r²SCAN's Fermi level to the bulk's HSE06 band edges through the electrostatic potential in that middle, with spin–orbit coupling in the valence edge. It is the named face's, and the interface energy is the mean of that face's and the opposite one's. The interface energy is against the bulk semiconductor and the strained contact, whose strain energy is the learned potential's, at the chemical potentials given, which are in the middle of any range that is left free, and against the pure element for any added atoms. That with no reservoir has each cell at the potentials that favour it least, of those that the two crystals allow. A relaxation has settled once its forces are under 0.12 eV/Å and the next step promises under 0.03 eV, or once they are under 0.35 eV/Å and two steps have gained under 0.03 eV.", "check_against_measurements": {"summary": "This method failed its comparison with measurements on such contacts. Against 8 published barriers of cleanly laid or reacted contacts on bare 6H-SiC, it was 0.39 eV off (root mean square), and 0.18 eV too high on average. Seven more, on oxygen-covered 3C-SiC, were 0.71 eV too low. Over all 15, the difference between two contacts was 0.51 eV off, which is worse than the 0.41 eV of predicting none, and had the right sign in only 12 of 23 pairs that differ by 0.2 eV or more. Most compounds, and interface energies, are unchecked. The calculated gaps are 0.11 to 0.14 eV under the measured ones in Hara's thesis (Kyoto University). So these values are this method's, and aren't known to be a real contact's.", "properties": {}}, "notes": ["with one cell, the barrier is that of the arrangement found, and another search could give a different one", "on this polar face the barrier is rough, as the potential's slope in the semiconductor's middle is followed in a straight line to the face", "arsenic's chemical potential is against its layers as r²SCAN relaxed them, which lie much further apart than in grey arsenic", "every interface is clean and at 0 K; the search lets the outer 3 to 4 Å of each crystal mix, which for a reactive metal can take up most or all of the contact, as that may be only 11 Å thick", "the search is short and can miss the lowest arrangement, and the barriers have no image lowering or band bending", "the k-mesh is shifted to leave out the zone's centre, so states at a band's very edge aren't sampled; a negative barrier means that the Fermi level lies in the band, and its size is rough", "VASP supplied the band edges' small steps from the k-mesh to the true extrema, and the spin–orbit shift", "the search could add or remove outer atoms, so the element that meets the contact needn't be the one that usually ends this face"], "electron_barrier_eV": 0.92, "hole_barrier_eV": 1.99, "hse06_band_gap_eV": 2.91, "interface_energy_J_per_m2": 1.31, "interface_energy_with_no_reservoir_J_per_m2": 1.73, "values_are": "means over the cells", "cells_without_a_result": 0, "barrier_standard_error_eV": 0.27, "barrier_standard_error_is": "from the 0.27 eV by which such a contact's cells usually scatter", "chemical_potentials_against_the_elements_eV": {"Si": -0.36, "C": -0.36, "Ni": -0.29, "As": -0.29}, "cells": [{"contact_face": "(0001)", "contact_strains_percent": [-1.4, -1.4], "area_angstrom2": 32.8, "formula": "C32As18Ni19Si36", "electron_barrier_eV": 0.92, "hole_barrier_eV": 1.99, "interface_energy_J_per_m2": 1.31, "rough_electron_barrier_at_the_opposite_face_eV": 1.28, "k_mesh": [6, 6, 1], "largest_force_eV_per_angstrom": 0.106, "relaxation_settled": true, "thickest_mixed_layer_angstrom": 0.0, "contact_atoms": 37, "contact_atoms_over_3.6_angstrom_from_the_semiconductors": 26, "structure_from_the_learned_potential": {"lattice_angstrom": [[6.153, 0.0, 0.0], [-3.077, 5.329, 0.0], [0.087, 1.917, 37.891]], "species": ["Ni", "Ni", "Ni", "As", "As", "As", "Ni", "Ni", "Ni", "Ni", "Si", "Si", "Si", "Si", "C", "C", "C", "C", "Si", "Si", "Si", "Si", "C", "C", "C", "C", "Si", "Si", "Si", "Si", "C", "C", "C", "C", "Si", "Si", "Si", "Si", "C", "C", "C", "C", "Si", "Si", "Si", "Si", "C", "C", "C", "C", "Si", "Si", "Si", "Si", "C", "C", "C", "C", "Si", "Si", "Si", "Si", "C", "C", "C", "C", "Si", "Si", "Si", "Si", "C", "C", "C", "C", "Si", "Si", "Si", "Si", "Ni", "As", "As", "As", "Ni", "Ni", "As", "As", "As", "Ni", "Ni", "Ni", "As", "As", "As", "Ni", "Ni", "Ni", "As", "As", "As", "Ni", "Ni", "Ni", "As", "As", "As"], "cartesian_positions_angstrom": [[3.035, 5.086, -13.837], [-0.177, 3.386, -13.834], [3.046, 1.71, -13.742], [0.935, 1.637, -12.656], [0.964, 5.175, -12.66], [4.03, 3.414, -12.377], [3.076, 5.199, -11.225], [-0.107, 3.488, -11.219], [2.201, 2.869, -11.006], [4.456, 1.556, -10.996], [0.332, 1.707, -9.843], [1.314, 4.693, -9.835], [-1.388, 4.698, -9.759], [2.877, 1.448, -9.543], [0.041, 1.771, -7.928], [1.51, 4.472, -7.91], [-1.547, 4.416, -7.883], [3.071, 1.767, -7.75], [-1.516, 2.647, -7.267], [6.148, -0.001, -7.272], [1.533, 2.692, -7.236], [-0.017, 5.31, -7.183], [-0.003, -0.001, -5.368], [4.627, 2.661, -5.362], [3.07, -0.01, -5.317], [1.532, 2.679, -5.345], [1.539, 4.445, -4.709], [3.078, 1.781, -4.723], [-1.545, 4.433, -4.716], [0.002, 1.776, -4.719], [1.538, 4.441, -2.831], [3.077, 1.776, -2.831], [-1.538, 4.441, -2.831], [0.0, 1.776, -2.831], [0.0, 3.553, -2.204], [1.538, 0.888, -2.204], [3.077, 3.553, -2.204], [4.615, 0.888, -2.204], [0.0, 3.553, -0.317], [1.538, 0.888, -0.317], [3.077, 3.553, -0.317], [4.615, 0.888, -0.317], [0.0, 0.0, 0.314], [4.615, 2.664, 0.314], [3.077, 0.0, 0.314], [1.538, 2.664, 0.314], [0.0, 0.0, 2.206], [4.615, 2.664, 2.206], [3.077, 0.0, 2.206], [1.538, 2.664, 2.206], [0.0, 3.553, 2.831], [1.538, 0.888, 2.831], [3.077, 3.553, 2.831], [4.615, 0.888, 2.831], [0.002, 3.554, 4.724], [1.537, 0.887, 4.724], [3.077, 3.553, 4.724], [4.613, 0.892, 4.724], [1.54, 4.445, 5.344], [3.073, 1.777, 5.345], [-1.537, 4.439, 5.344], [-0.0, 1.777, 5.344], [-0.0, 1.778, 7.242], [-1.533, 4.434, 7.243], [1.543, 4.452, 7.242], [3.066, 1.777, 7.244], [0.0, 5.33, 7.86], [4.609, 2.654, 7.862], [-3.064, 5.331, 7.862], [1.531, 2.678, 7.863], [4.596, 2.637, 9.768], [-3.044, 5.331, 9.768], [1.521, 2.696, 9.769], [-0.001, 5.332, 9.778], [3.037, 1.781, 10.389], [-1.521, 4.409, 10.384], [1.559, 4.476, 10.389], [-0.001, 1.779, 10.43], [-0.002, 1.782, 12.632], [2.296, 1.748, 12.682], [-1.128, 3.783, 12.676], [1.907, 5.132, 12.684], [3.08, 3.553, 13.978], [-0.007, 5.326, 14.013], [1.029, 3.542, 15.252], [4.107, 1.774, 15.252], [-2.048, 5.314, 15.3], [-0.002, 1.779, 16.383], [3.07, 3.53, 16.517], [0.024, 5.323, 16.526], [2.062, 5.332, 17.739], [2.045, 1.77, 17.738], [-1.013, 3.531, 17.729], [0.022, 1.744, 18.997], [3.104, 3.577, 19.017], [-0.03, 5.319, 19.022], [4.11, 1.769, 20.231], [1.032, 3.544, 20.233], [-2.047, 5.321, 20.365], [-0.014, 1.806, 21.533], [3.061, 3.506, 21.542], [0.053, 5.324, 21.537], [2.054, 5.307, 22.803], [2.068, 1.786, 22.806], [-1.027, 3.534, 22.799]]}, "structure_relaxed_in_r2scan": {"lattice_angstrom": [[6.153, 0.0, 0.0], [-3.077, 5.329, 0.0], [0.077, 1.896, 37.956]], "species": ["Ni", "Ni", "Ni", "As", "As", "As", "Ni", "Ni", "Ni", "Ni", "Si", "Si", "Si", "Si", "C", "C", "C", "C", "Si", "Si", "Si", "Si", "C", "C", "C", "C", "Si", "Si", "Si", "Si", "C", "C", "C", "C", "Si", "Si", "Si", "Si", "C", "C", "C", "C", "Si", "Si", "Si", "Si", "C", "C", "C", "C", "Si", "Si", "Si", "Si", "C", "C", "C", "C", "Si", "Si", "Si", "Si", "C", "C", "C", "C", "Si", "Si", "Si", "Si", "C", "C", "C", "C", "Si", "Si", "Si", "Si", "Ni", "As", "As", "As", "Ni", "Ni", "As", "As", "As", "Ni", "Ni", "Ni", "As", "As", "As", "Ni", "Ni", "Ni", "As", "As", "As", "Ni", "Ni", "Ni", "As", "As", "As"], "cartesian_positions_angstrom": [[3.047, 5.126, -13.841], [-0.161, 3.42, -13.833], [3.044, 1.71, -13.87], [0.998, 1.663, -12.664], [0.95, 5.246, -12.665], [4.01, 3.393, -12.392], [3.105, 5.228, -11.23], [-0.098, 3.529, -11.236], [2.211, 2.906, -10.945], [4.487, 1.588, -10.943], [0.36, 1.739, -9.841], [1.32, 4.73, -9.828], [-1.381, 4.698, -9.755], [2.878, 1.436, -9.532], [0.039, 1.766, -7.926], [1.507, 4.466, -7.908], [-1.554, 4.404, -7.88], [3.065, 1.752, -7.738], [-1.523, 2.638, -7.278], [6.146, -0.008, -7.278], [1.534, 2.685, -7.24], [-0.021, 5.3, -7.181], [-0.005, -0.004, -5.363], [4.624, 2.655, -5.359], [3.069, -0.018, -5.309], [1.531, 2.674, -5.341], [1.538, 4.438, -4.713], [3.076, 1.776, -4.73], [-1.546, 4.427, -4.721], [-0.0, 1.774, -4.726], [1.538, 4.441, -2.831], [3.077, 1.776, -2.831], [-1.538, 4.441, -2.831], [0.0, 1.776, -2.831], [0.0, 3.553, -2.204], [1.538, 0.888, -2.204], [3.077, 3.553, -2.204], [4.615, 0.888, -2.204], [0.0, 3.553, -0.317], [1.538, 0.888, -0.317], [3.077, 3.553, -0.317], [4.615, 0.888, -0.317], [0.0, 0.0, 0.314], [4.615, 2.664, 0.314], [3.077, 0.0, 0.314], [1.538, 2.664, 0.314], [0.0, 0.0, 2.206], [4.615, 2.664, 2.206], [3.077, 0.0, 2.206], [1.538, 2.664, 2.206], [0.0, 3.553, 2.831], [1.538, 0.888, 2.831], [3.077, 3.553, 2.831], [4.615, 0.888, 2.831], [0.002, 3.553, 4.719], [1.537, 0.888, 4.719], [3.077, 3.554, 4.72], [4.614, 0.891, 4.719], [1.54, 4.445, 5.346], [3.073, 1.777, 5.346], [-1.536, 4.44, 5.346], [0.0, 1.777, 5.347], [0.0, 1.779, 7.233], [-1.533, 4.435, 7.234], [1.543, 4.452, 7.233], [3.067, 1.777, 7.234], [0.0, 5.331, 7.866], [4.608, 2.654, 7.866], [-3.063, 5.332, 7.867], [1.531, 2.679, 7.867], [4.599, 2.637, 9.758], [-3.044, 5.335, 9.76], [1.521, 2.697, 9.759], [0.0, 5.331, 9.771], [3.038, 1.781, 10.386], [-1.522, 4.41, 10.383], [1.56, 4.477, 10.39], [0.0, 1.781, 10.443], [-0.001, 1.792, 12.63], [2.282, 1.746, 12.666], [-1.131, 3.773, 12.663], [1.917, 5.146, 12.676], [3.08, 3.548, 13.956], [-0.012, 5.324, 13.98], [1.022, 3.528, 15.232], [4.121, 1.773, 15.244], [-2.048, 5.327, 15.3], [-0.002, 1.787, 16.399], [3.073, 3.536, 16.498], [0.047, 5.322, 16.504], [2.064, 5.33, 17.752], [2.057, 1.776, 17.723], [-1.011, 3.545, 17.734], [0.039, 1.736, 18.999], [3.107, 3.577, 19.043], [-0.052, 5.331, 19.035], [4.102, 1.759, 20.24], [1.022, 3.541, 20.233], [-2.046, 5.31, 20.397], [-0.021, 1.8, 21.544], [3.041, 3.486, 21.552], [0.05, 5.314, 21.571], [2.048, 5.325, 22.835], [2.061, 1.775, 22.834], [-1.01, 3.535, 22.831]]}}], "notes_on_the_results": {"notes": ["the search could add or remove atoms at the chemical potentials given, as if from a reservoir, and the interface energy includes what that gained; had the two crystals been their only source, with pure elements left over, the same cells would give 1.73 J/m², or less if those elements reacted in turn"]}, "run_times": ["structure search with the learned potential PET-MAD (105 atoms): 557 s on 16 vCPUs (AMD EPYC).", "r²SCAN relaxation in our DFT code (105 atoms): 146 s on 16 vCPUs (Intel Xeon).", "r²SCAN single point in our DFT code (105 atoms): 710 s on 16 vCPUs (Intel Xeon)."]}